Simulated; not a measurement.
{"formula": "Na4SnTe4", "space_group": "P2_12_12_1", "property": "Bader charges", "method": {"name": "r²SCAN+rVV10, with Bader's analysis of the density", "program": "our DFT code", "known_error": "In our tests on over 100 crystals, our DFT code's and VASP's mean charges of an element differed by 0.01 e in the median, and by about 0.3 e at most, in perchlorates, where our DFT code's match a calculation with all the electrons."}, "notes": ["A Bader charge is not an oxidation state: in a salt it's usually smaller, and in an alloy it also counts how the atoms share the space.", "Our own script averages the atoms' charges, and gives any maximum of the density on a bond between two like atoms of a non-metal or metalloid to those atoms.", "The values leave out spin–orbit coupling.", "The remaining notes are on the crystal's structure and ground state.", "The gap in r²SCAN+rVV10 is typically 20 to 30% too narrow, by our tests."], "values": {"mean_charges_e": {"Na": 0.85, "Sn": 0.82, "Te": -1.05}, "mean_basin_volumes_Å3": {"Na": 10.8, "Sn": 24.5, "Te": 54.1}}, "structure": {"cell": {"a": 8.535, "b": 8.765, "c": 15.194}, "sites": [["Na", "4a", 0.0179, 0.0374, 0.0839], ["Na", "4a", 0.1236, 0.6396, 0.87], ["Na", "4a", 0.1296, 0.7643, 0.6346], ["Na", "4a", 0.1688, 0.6286, 0.132], ["Sn", "4a", 0.2188, 0.9305, 0.3733], ["Te", "4a", 0.02, 0.3436, 0.2381], ["Te", "4a", 0.0165, 0.9578, 0.7905], ["Te", "4a", 0.1454, 0.161, 0.4908], ["Te", "4a", 0.1855, 0.3212, 0.968]], "relaxed_in": "r²SCAN+rVV10", "starting_structure": "a measured one from the Crystallography Open Database"}, "ground_state": {"method": "r²SCAN+rVV10", "program": "our DFT code", "energy_above_hull_meV_per_atom": 0, "magnetic_order": "none"}, "run_times": {"this_property": ["Our DFT code, r²SCAN+rVV10 single point with Bader charges (36 atoms, 36 k-points): 52 s on 16 vCPUs (AMD EPYC)."]}}